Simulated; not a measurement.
{"formula": "Cd3ZnTe4", "space_group": "I-42m", "property": "lattice thermal conductivity", "of": {"temperature_K": 600}, "method": {"name": "the phonons' Boltzmann equation with three-phonon, four-phonon and isotope scattering, and wave-like tunnelling between branches, on forces from r²SCAN+rVV10", "program": "The DFT code, phono3py 4.13 and FourPhonon 1.3, with our own scripts for the force constants", "known_error": "In our tests near 300 K, some in PBEsol, crystals that were too anharmonic for this method or had imaginary modes came out at 0.3 to 4 times the measured value."}, "notes": ["Cd and Zn are ordered here on sites with like surroundings, over which a real sample may mix them at random. The conductivity is the ordered model's. Scattering by disorder is left out, so the disordered alloy's may be several times lower, above all where it mixes unlike masses.", "Wavevectors q are in the reciprocal axes of the conventional cell.", "The values leave out spin–orbit coupling.", "The remaining notes are on the crystal's structure and ground state.", "The gap in r²SCAN+rVV10 is typically 20 to 30% too narrow, by our tests.", "With spin–orbit coupling a gap in r²SCAN+rVV10 is usually too narrow, so it needn't be nearer the real one than the gap without."], "caution": "Some of these results are doubtful; see the notes after them.", "values": {"conductivity_W_per_m_K": null}, "structure": {"cell": {"a": 6.409, "c": 12.79}, "sites": [["Cd", "2a", 0, 0, 0], ["Cd", "4d", 0, 0.5, 0.25], ["Zn", "2b", 0, 0, 0.5], ["Te", "8i", 0.2377, 0.2377, 0.3803]], "relaxed_in": "r²SCAN+rVV10", "starting_structure": "a calculated one from the Alexandria database"}, "ground_state": {"method": "r²SCAN+rVV10", "program": "dft", "energy_above_hull_meV_per_atom": 4, "magnetic_order": "none"}, "notes_on_the_results": {"notes": ["The conductivity isn't settled, since in displacements as large as thermal motion's at 600 K the cubic forces are 33.1% of the harmonic ones, and we trust force constants of the lattice at rest only up to 30%. Its phonons' widths are on average 5.3% of their frequencies. The fitted force constants give no imaginary phonon.", "The solution itself came to 1.78 W/(m K), as a mean over directions. That and the figures below may be far off, and count as no values. In our tests, crystals that were too anharmonic mostly came out at 0.4 to 0.9 times their measured conductivities, but CuI at 4 times. The force constants were fitted to the forces in 140 randomly displaced supercells, with Born charges found by perturbation theory with r²SCAN.", "By direction, the solution came to 1.84 W/(m K) in the plane of a and b, and 1.66 along c.", "The heat capacity is 1.25 MJ/(m³ K). In displacements as large as classical thermal motion's, the cubic forces are 33% of the harmonic ones. The strongest bonds set that figure, which says little of a loosely held atom. Over all the modes, most of which carry little heat, the phonons' widths are on average 5.3% of their frequencies, and would be 2.8% without four-phonon scattering. Four-phonon collisions make 37% of the scattering of those that carry the heat.", "Half of the heat is carried by phonons below 23 cm⁻¹, and nine tenths below 68, in a spectrum that reaches 186. Half is carried by free paths of over 58 nm, in modes that hold 0.63% of the heat capacity. Half is carried by phonons that are faster than 1.7 km/s, and half by those that live longer than 32 ps. These medians follow whichever modes still carry the heat, so more scattering can raise them.", "By frequency, in steps of 10 cm⁻¹ from zero, the shares of the heat are 14, 28, 27, 9, 6, 3, 4, 2, 2 and 1%, with 4% above 100. By branch, counted from the lowest at each wavevector, the first 6 carry 29, 28, 20, 2, 2 and 3%, and the other 18 together 17%.", "These are the 8 modes with the largest shares of the heat on this mesh of 1,210 wavevectors, each with its number of equivalent wavevectors, its frequency, speed and lifetime, and their joint share: branch 3 at q = (1/11, 0, 0), ×4, 15 cm⁻¹, 3.1 km/s, 100 ps, 5.8%; branch 2 at q = (1/11, 0, 0), ×4, 9 cm⁻¹, 1.8 km/s, 210 ps, 3.9%; branch 1 at q = (1/11, 0, 0), ×4, 9 cm⁻¹, 1.8 km/s, 210 ps, 3.9%; branch 3 at q = (1/11, 1/11, 0), ×4, 23 cm⁻¹, 3.3 km/s, 62 ps, 3.4%; branch 3 at q = (0, 0, 1/5), ×2, 16 cm⁻¹, 3.1 km/s, 110 ps, 3.4%; branch 3 at q = (1/11, 0, 1/5), ×8, 24 cm⁻¹, 3.3 km/s, 26 ps, 2.8%; branch 2 at q = (1/11, 0, 1/5), ×8, 15 cm⁻¹, 1.9 km/s, 70 ps, 2.7%; branch 1 at q = (2/11, 1/11, 1/5), ×16, 17 cm⁻¹, 1.5 km/s, 47 ps, 1.7%. The modes nearest Γ also stand for the longer waves that the mesh misses, so their shares, and those of the lowest frequencies, depend on the mesh. The four-phonon rates are sampled at random, so the lifetime and share of a mode that is scattered mostly that way can be far off.", "It would be 75% higher without four-phonon scattering, the same with one isotope of each element, and 1% lower by relaxation times, which treat every collision as resisting the flow. The rise without four-phonon scattering is more than those collisions' share suggests, partly since it rests on modes with little other scattering, which are sampled coarsely. Tunnelling between modes gives 8% of it, or 0.14 W/(m K), which is left out of the shares of the heat above. Tunnelling isn't calculated again for any figure in grains, with one isotope or without four-phonon scattering. Our own correction for the longest sound waves, which phono3py's mesh samples poorly, gives 13% of the conductivity. In grains of 100 nm, whose walls scatter every phonon, it is 1.12 W/(m K), or 63% as much.", "At 600 K its phonons are strongly damped. Heat then also shifts their frequencies, which is left out, and can change the value by a third or more.", "A separate calculation of its harmonic spectrum, by frozen waves, found no imaginary mode at its own wavevectors."]}, "run_times": {"this_property": ["Drawing of randomly displaced supercells: 1 s on 4 vCPUs (AMD EPYC).", "r²SCAN+rVV10 single point, 128 runs: from 8 s (24 atoms, 12 k-points) to 32 s (40 atoms, 16 k-points) on 16 vCPUs (AMD EPYC), summing to 32 min.", "r²SCAN+rVV10 single point, 16 runs (24 atoms, 9 k-points): 14 to 31 s each on 4 vCPUs (AMD EPYC), summing to 5.4 min.", "r²SCAN DFPT permittivity and Born charges with their ground state (8 atoms, 5×5×5 k-mesh, 7×7×7 k-mesh for the density and further k-points of its own for the field's response): 1.8 min on 4 vCPUs (AMD EPYC).", "phono3py and FourPhonon, phonon Boltzmann transport with three-phonon scattering and randomly sampled four-phonon processes, after a fit of force constants to given forces (8 atoms, 1,210 three-phonon q-points): 2.7 min on 16 vCPUs (Intel Xeon).", "Together these used 9.8 vCPU-hours."]}}